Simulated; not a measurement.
{"formula": "La2Ni2Ga", "space_group": "C2/c", "property": "orbital make-up of the electronic states", "method": {"name": "r²SCAN, with Löwdin's projections of the states", "program": "our DFT code", "known_error": "In our tests on 61 crystals, our DFT code and VASP agreed within 0.05 eV on a centre and 1 point on a share nine times in ten, but another choice of orbitals often changes a share by 10 to 60% of itself, and typically moves a centre by 0.1 eV, or by 0.3 for an early metal's d and 0.7 for a metal's p."}, "notes": ["Our DFT code projects the states on free atoms' orbitals, made orthogonal by Löwdin's method, and our own script averages over energy, so counts and shares are approximate.", "A shell's centre is the mean energy of the middle 80% of its filled states, over all its element's atoms, and its marks are the means around their 10% and 90% points. Its count includes its share of the bonds, so a formally empty shell has one too.", "Energies are from the Fermi level, and states are counted down to −12 eV, or −17 for La 5d, Ga 4s and Ga 4p. A shell may have gaps between its marks, so its centre is a mean and needn't be a level. Weight in a distant band can pull a mark far out, and the centre too.", "Densities of states are of both spins, and are converged to about 5%, except beside narrow peaks and in dips. Those at the Fermi level are averaged over about 0.1 eV, so beside a steep edge they take in its tail.", "The rest of the states lies in shells that aren't named, such as most elements' outer s, or in no orbital, as between the atoms. Most metals' empty p shells aren't projected on, so their neighbours' counts and shares take in part of that weight.", "The d shell of La is wide enough to take in part of the neighbours' states, so its weight in the filled states and at the Fermi level can be too high.", "The f shell of La is empty in the free atom, so its count is mixed in from other states, and its weight in the filled states and at the Fermi level depends much on the projection."], "values": {"filled_shells": {"La 5d": {"electrons_per_atom": 2.3, "centre_eV": -2.21, "lower_mark_eV": -5.3, "upper_mark_eV": -0.4}, "La 4f": {"electrons_per_atom": 0.2, "centre_eV": -1.57, "lower_mark_eV": -3.1, "upper_mark_eV": -0.3}, "Ni 3d": {"electrons_per_atom": 8.8, "centre_eV": -1.91, "lower_mark_eV": -2.6, "upper_mark_eV": -1.1}, "Ga 4s": {"electrons_per_atom": 1.2, "centre_eV": -6.57, "lower_mark_eV": -7.2, "upper_mark_eV": -3.3}, "Ga 4p": {"electrons_per_atom": 2.3, "centre_eV": -2.17, "lower_mark_eV": -4.1, "upper_mark_eV": -0.4}}, "states_at_the_fermi_level_per_eV_per_atom": 0.68, "mean_states_per_eV_per_atom_in_ranges_from_the_fermi_level": {"−1.5 to 0 eV": 0.92, "−0.3 to 0 eV": 0.67, "0 to 0.3 eV": 0.63, "0 to 1.5 eV": 0.89}, "shares_at_the_fermi_level_percent": {"La 5d": 42, "Ni 3d": 27, "Ga 4p": 16, "La 4f": 5, "Ga 4s": 1, "the rest": 9}, "states_at_the_fermi_level_per_eV_per_atom_of_its_element": {"La 5d": 0.71, "La 4f": 0.091, "Ni 3d": 0.46, "Ga 4s": 0.035, "Ga 4p": 0.53}}, "structure": {"cell": {"a": 9.517, "b": 5.558, "c": 8.008, "beta": 105.09}, "sites": [["La", "8f", 0.1464, 0.1578, 0.1476], ["Ni", "8f", 0.1328, 0.3656, 0.5021], ["Ga", "4e", 0, 0.6442, 0.25]], "relaxed_in": "r²SCAN", "starting_structure": "a calculated one from the Alexandria database"}, "ground_state": {"method": "r²SCAN", "program": "our DFT code", "energy_above_hull_meV_per_atom": 13, "magnetic_order": "none"}, "notes_on_the_results": {"notes": ["Within 1.5 eV of the Fermi level the density of states, per eV and atom and averaged over about 0.1 eV, is highest (2.17) at the lower end of that range. Within 1.5 eV of the Fermi level it is lowest (0.61) at −0.55 eV."]}, "run_times": {"this_property": ["Our DFT code, r²SCAN single point with density of states (10 atoms, 320 k-points, 1,764-point k-mesh for the density of states): 59 s on 16 vCPUs (AMD EPYC)."]}}